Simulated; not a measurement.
{"formula": "Y5In2O2", "space_group": "Imma", "property": "optical response and colour of a metal", "method": {"name": "r²SCAN", "program": "dft", "known_error": "In our tests on 21 metals, its reflectance near 633 nm missed the measured one by 4 percentage points in the median, but by 19 to 28 in copper, TiN and AuAl₂, and in an earlier test by 38 in VN."}, "notes": ["The spectrum is that of independent particles, without local fields or spin–orbit coupling. The free electrons' damping isn't calculated, but taken as 0.1 eV. The transitions between bands are smeared by 0.1 eV, and their lifetimes, which would smooth peaks and dips, are left out.", "A reflectance is a flat surface's at normal incidence, and the colour is that of its mirror reflection in daylight. They and ε are means over polarisations. The film is free-standing and has that mean ε, and the sunlight is AM1.5G. The sphere is far smaller than the wavelength, and a value for a range is a mean over photon energy.", "The lowest plasmon is taken as the first energy at which ε₁ rises through zero with an ε₂ under 2, or under 5 if that zero is sharp. The strongest peak of energy loss can lie far higher. Over 8 eV ε₁ often grazes zero, so the plasmon can be many eV wide, and another zero could have counted. Its energy hasn't been tested against measurement."], "structure": {"cell": {"a": 6.734, "b": 18.647, "c": 6.786}, "sites": [["Y", "4c", 0.25, 0.25, 0.25], ["Y", "8g", 0.25, 0.0084, 0.25], ["Y", "8h", 0, 0.1371, 0.9402], ["In", "8h", 0, 0.124, 0.4825], ["O", "4a", 0, 0, 0], ["O", "4e", 0, 0.25, 0.0319]], "relaxed_in": "r²SCAN", "starting_structure": "a calculated one from the Alexandria database"}, "values": {"unscreened_plasma_energy_of_free_electrons_eV": 1.91, "least_unscreened_plasma_energy_over_polarisations_eV": 1.61, "polarisation_of_plasmon_and_onset": "along a", "lowest_plasmon_eV": 8.97, "interband_onset_eV": null, "reflectance_percent": {"450 nm": 42, "550 nm": 45, "633 nm": 49, "650 nm": 49}, "permittivity_at_633_nm": {"ε1": 1.0, "ε2": 16}, "interband_ε2": {"0.5 eV": 23, "0.75 eV": 23, "1 eV": 19, "1.25 eV": 19, "1.5 eV": 21, "2 eV": 15, "3 eV": 10, "5 eV": 5.5}, "colour_CIELAB": {"L*": 73, "a*": 1, "b*": 3, "C*": 4}, "sunlight_absorbed_by_an_opaque_piece_percent": 52, "daylight_through_a_10_nm_film_percent": 33, "width_of_hyperbolic_range_eV": 0.0, "absorption_of_a_small_sphere_in_water_um2_per_um3": {"400 to 700 nm": 19, "700 to 1350 nm": 5.7}, "mean_interband_ε2_from_800_to_2500_nm": 21}, "ground_state": {"method": "r²SCAN", "program": "dft", "energy_above_hull_meV_per_atom": 80, "magnetic_order": "none"}, "notes_on_the_results": {"notes": ["The free electrons' plasma energy is 1.91 eV (2.4 along a, 1.6 along b and 1.6 along c). The plasmon is given for light polarised along a, where the crystal conducts best. That polarisation's ε₁ first rises through zero at 0.51 eV, but with an ε₂ of 16 that is too damped to count as a plasmon. The lowest zero that is sharp, or has little loss, is the plasmon at 8.97 eV.", "For light polarised along a, the ε₂ of the transitions between bands is already over 1 at 0.3 eV, the lowest energy that is looked at, so no onset is given. A clear window, in which it stays under 1 just above the plasmon, is looked for only where the plasmon lies under 5 eV.", "At 633 nm, by axis, ε is −0.67 + 16i along a, 1.5 + 16i along b and 2.2 + 15i along c. Depending on the polarisation, it reflects 51% along a, 48% along b and 46% along c, a contrast of 5 points.", "The absorption of a small sphere of it in water has no strong, clear peak between 0.5 and 5 eV, but rises to 70 μm² per μm³ by 5 eV. The sphere's plasmon needs ε₁ near −3.5 and a small ε₂.", "From 4.39 eV to 6.04 eV, ε₁ is negative for one polarisation and positive for another, and that is the widest of several such stretches. But to count as hyperbolic it has to be larger in size than ε₂ in both, and no such range is 0.05 eV wide. Within that stretch it comes nearest at 5.28 eV, where ε is −2.1 + 5.5i along a, 1.5 + 4.7i along b and −0.68 + 4.1i along c."]}, "run_times": {"this_property": ["r²SCAN single point with independent-particle optics (18 atoms, 147 k-points, 264 bands, k·p interpolation between the k-points): 73 s on 16 vCPUs (AMD EPYC)."]}}